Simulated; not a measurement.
{"formula": "Hf3VMn8", "space_group": "Cm", "property": "relaxed structure and formation energy", "method": {"name": "r²SCAN", "program": "dft", "known_error": "On magnetic metals in our tests, it missed measured formation enthalpies by 0.08 eV per atom and volumes by 2% on average. Its competing phases and elements may have used any of our builds. Put on one zero, their energies agreed within 0.13 meV per atom in nine of ten, but about one magnetic run in fifty ended in another state."}, "notes": ["A learned potential took the relaxation's first steps, and DFT finished it. No distortion of lower symmetry was looked for, except any that an order of spins or orbitals brings, so the crystal may be unstable against one.", "The values with spin–orbit coupling rest on a further run, with no atom moved and the spins started along c. All the others leave it out.", "The hull is built from a list of measured and predicted phases of these elements, in the same method. Most of those were relaxed by a learned potential and then loosely by DFT, which in a few left the potential's cell as it was.", "In our tests the cohesive energies of 22 transition metals missed by 0.4 eV per atom on average, and a compound carries its elements' errors in proportion.", "The states at the Fermi level are averaged over about 0.1 eV.", "A label such as Hf1 counts that element's sites, in the structure's order.", "The formation energy is relative to hcp Hf, bcc V and antiferromagnetic δ-Mn (lower in r²SCAN than its usual form).", "Our list of phases has no other structure of this formula, so none was compared.", "A non-collinear magnetic order, of which none was calculated, may be lower.", "r²SCAN can give a metal moments that are too large, or that the real one lacks, and can choose the wrong order.", "r²SCAN's large moments on Mn made several metals' volumes over 5% too large in our tests."], "values": {"formation_energy_eV_per_atom": -0.1, "energy_above_hull_meV_per_atom": 84, "cohesive_energy_eV_per_atom": 4.23, "band_gap_eV": 0.0, "states_at_fermi_level_per_eV_per_atom": 0.62, "unenhanced_sommerfeld_coefficient_mJ_per_K2_per_mol_of_atoms": 1.47, "density_g_per_cm3": 9.22, "volume_Å3_per_atom": 15.4, "magnetic_order": "ferrimagnetic", "kind_of_order_is_decided_in_this_method": true, "net_moment_μB_per_formula_unit": 4.4, "formation_energy_with_spin_orbit_eV_per_atom": -0.103, "band_gap_with_spin_orbit_eV": 0.0, "states_at_fermi_level_with_spin_orbit_per_eV_per_atom": 0.63, "dimensions_of_bonding": 3, "is_polar": true, "nearest_neighbours_Å": {"Mn–Mn": 2.46, "V–Mn": 2.85, "Hf–Mn": 2.86}, "neighbours": {"Hf1": "12 Mn at 2.86 to 3.05 Å, 3 V (1 at 3.08 and 2 at 3.11 Å) and 1 Hf at 3.11 Å", "Hf2": "12 Mn at 2.87 to 3.05 Å and 4 Hf (1 at 3.09, 1 at 3.11 and 2 at 3.16 Å)", "Hf3": "12 Mn at 2.90 to 3.06 Å, 1 V at 3.07 Å and 3 Hf (1 at 3.09 and 2 at 3.16 Å)", "V": "12 Mn at 2.85 to 3.06 Å and 4 Hf (1 at 3.07, 1 at 3.08 and 2 at 3.11 Å)", "Mn1": "6 Mn at 2.46 to 2.53 Å, 4 Hf (1 at 2.98, 2 at 2.99 and 1 at 3.05 Å) and 2 V at 3.01 Å [icosahedron]", "Mn2": "6 Mn at 2.46 to 2.61 Å, 3 Hf (1 at 2.86 and 2 at 3.01 Å) and 3 V (1 at 2.96 and 2 at 2.99 Å) [icosahedron]", "Mn3 and Mn5": "6 Mn at 2.48 to 2.59 Å, 1 V at 2.88 to 3.02 Å and 5 Hf at 2.87 to 3.06 Å [icosahedron]", "Mn4": "6 Mn (3 at 2.52, 1 at 2.56 and 2 at 2.58 Å) and 6 Hf at 2.91 to 3.02 Å [icosahedron]", "Mn6": "6 Mn at 2.50 to 2.61 Å, 2 V at 2.85 and 3.06 Å and 4 Hf at 2.90 to 3.02 Å [icosahedron]"}, "lowest_mixture_of_other_formulas": [{"formula": "HfMn2", "space_group": "P6_3/mmc", "share_of_atoms": 0.75, "formation_energy_eV_per_atom": -0.192, "structure_is_from": "the Materials Project"}, {"formula": "VMn2", "space_group": "I4/mmm", "share_of_atoms": 0.25, "formation_energy_eV_per_atom": -0.161, "structure_is_by_analogy": true}], "energy_above_that_mixture_meV_per_atom": 84}, "structure": {"cell": {"a": 8.637, "b": 5.151, "c": 8.784, "beta": 108.9}, "sites": [["Hf", "2a", 0, 0, 0], ["Hf", "2a", 0.1472, 0, 0.3738], ["Hf", "2a", 0.5255, 0, 0.5098], ["V", "2a", 0.6236, 0, 0.8784], ["Mn", "2a", 0.0764, 0, 0.6921], ["Mn", "2a", 0.3088, 0, 0.9447], ["Mn", "2a", 0.5769, 0, 0.1883], ["Mn", "2a", 0.8322, 0, 0.4391], ["Mn", "4b", 0.3255, 0.2503, 0.1907], ["Mn", "4b", 0.3287, 0.249, 0.6926]], "relaxed_in": "r²SCAN", "before_relaxation": {"source": "a guess, made by putting other elements into a structure that a learned potential had relaxed, and scaling its cell", "space_group": "R3m", "cell": {"a": 4.892, "c": 23.942}, "sites": [["Hf", "3a", 0, 0, 0], ["Hf", "3a", 0, 0, 0.1277], ["Hf", "3a", 0, 0, 0.5069], ["V", "3a", 0, 0, 0.6298], ["Mn", "3a", 0, 0, 0.315], ["Mn", "3a", 0, 0, 0.8156], ["Mn", "9b", 0.1672, 0.8328, 0.3976], ["Mn", "9b", 0.1668, 0.8332, 0.9]]}}, "notes_on_the_results": {"notes": ["The crystal's relaxation began in space group R3m with 12 atoms in the primitive cell, and didn't keep that symmetry."]}, "run_times": {"relaxation_and_ground_state": ["The learned potential PET-OMat, first guess at the structure, which DFT may not use (12 atoms): 8 s on 4 vCPUs (AMD EPYC).", "r²SCAN single point, 2 runs (12 atoms, spin-polarised): 79 s (64 k-points) and 3.7 min (256 k-points, light settings) on 4 vCPUs (Intel Xeon).", "r²SCAN single point (12 atoms, 256 k-points, spin-polarised, light settings): 1.7 min on 16 vCPUs (Intel Xeon).", "r²SCAN relaxation, 7 runs (spin-polarised): from 47 s (12 atoms, 242 k-points, 6 steps) to 4.2 min (24 atoms, 128 k-points, 8 steps) on 16 vCPUs (Intel Xeon), summing to 13 min.", "r²SCAN single point, 26 runs (12 atoms, 256 k-points, light settings): from 22 s to 3.8 min (spin-polarised) on 4 vCPUs (Intel Xeon), summing to 33 min.", "r²SCAN single point, 70 runs (spin-polarised): from 18 s to 1.9 min (both of those: 12 atoms, 256 k-points, light settings) on 16 vCPUs, summing to 50 min.", "r²SCAN single point, with its SCF unconverged (12 atoms, 256 k-points, spin-polarised, light settings): 8.5 min on 4 vCPUs (Intel Xeon).", "r²SCAN single point with band energies (12 atoms, 500 k-points, bands at 356 k-points, spin-polarised): 2.3 min on 16 vCPUs (Intel Xeon).", "r²SCAN single point with density of states (12 atoms, 108 k-points, 864-point k-mesh for the density of states, spin-polarised): 73 s on 16 vCPUs (Intel Xeon).", "r²SCAN+SOC single point with density of states (12 atoms, 108 k-points, 864-point k-mesh for the density of states): 4.6 min on 16 vCPUs (Intel Xeon).", "Together these used 23 vCPU-hours."]}}